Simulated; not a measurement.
{"formula": "Rb4AgCl6", "space_group": "P4/mnc", "property": "orbital make-up of the electronic states", "method": {"name": "r²SCAN+rVV10, with Löwdin's projections of the states", "program": "our DFT code", "known_error": "In our tests on 61 crystals, our DFT code and VASP agreed within 0.05 eV on a centre and 1 point on a share nine times in ten, but another choice of orbitals often changes a share by 10 to 60% of itself, and typically moves a centre by 0.1 eV, or by 0.3 for an early metal's d and 0.7 for a metal's p."}, "notes": ["Our DFT code projects the states on free atoms' orbitals, made orthogonal by Löwdin's method, and our own script averages over energy, so counts and shares are approximate.", "A shell's centre is the mean energy of the middle 80% of its filled states, over all its element's atoms, and its marks are the means around their 10% and 90% points. Its count includes its share of the bonds, so a formally empty shell has one too.", "Energies are from the valence-band top, and states are counted down to −12 eV, or −17 for Rb 4p and Cl 3p. A shell may have gaps between its marks, so its centre is a mean and needn't be a level. Weight in a distant band can pull a mark far out, and the centre too.", "The shares of the highest filled and the lowest empty state are means over any states that are degenerate with them. Those within 0.3 eV can differ, since a flatter band nearby can outweigh that state.", "The rest of the states lies in shells that aren't named, such as most elements' outer s, or in no orbital, as between the atoms. Most metals' empty p shells aren't projected on, so their neighbours' counts and shares take in part of that weight.", "These states are calculated without spin–orbit coupling, which would split Rb 4p.", "The remaining notes are on the crystal's structure and ground state.", "Without a U, the gap in r²SCAN+rVV10 of a compound with moments on an open d shell can be several times too narrow.", "r²SCAN+rVV10 can choose the wrong magnetic order, or give one to a crystal that really has none."], "structure": {"cell": {"a": 8.625, "c": 8.786}, "sites": [["Rb", "8g", 0.1536, 0.6536, 0.25], ["Ag", "2a", 0, 0, 0], ["Cl", "4e", 0, 0, 0.2745], ["Cl", "8h", 0.1176, 0.3064, 0]], "relaxed_in": "r²SCAN+rVV10", "starting_structure": "a calculated one from the Alexandria database"}, "values": {"filled_shells": {"Rb 4p": {"electrons_per_atom": 6.0, "centre_eV": -9.07, "lower_mark_eV": -9.3, "upper_mark_eV": -8.9}, "Ag 4d": {"electrons_per_atom": 9.5, "centre_eV": -2.99, "lower_mark_eV": -4.0, "upper_mark_eV": -0.9}, "Cl 3p": {"electrons_per_atom": 5.7, "centre_eV": -1.51, "lower_mark_eV": -2.9, "upper_mark_eV": -0.8}}, "shares_within_0.3_eV_of_the_valence_band_top_percent": {"Cl 3p": 73, "Ag 4d": 25, "the rest": 2}, "shares_within_0.3_eV_of_the_conduction_band_bottom_percent": {"Cl 3p": 63, "Ag 4d": 34, "the rest": 4}, "shares_of_the_highest_filled_state_percent": {"Cl 3p": 73, "Ag 4d": 25, "the rest": 2}, "shares_of_the_lowest_empty_state_percent": {"Cl 3p": 63, "Ag 4d": 34, "the rest": 3}}, "ground_state": {"method": "r²SCAN+rVV10", "program": "our DFT code", "energy_above_hull_meV_per_atom": 35, "magnetic_order": "antiferromagnetic"}, "notes_on_the_results": {"notes": ["The highest energy at which Rb 4p holds most of the states is −8.86 eV, and the next band begins 4.05 eV above that."]}, "run_times": {"this_property": ["Our DFT code, r²SCAN+rVV10 single point with density of states (22 atoms, 4×4×4 k-mesh, 7×7×7 k-mesh for the density of states, spin-polarised): 3.1 min on 16 vCPUs (Intel Xeon)."]}}